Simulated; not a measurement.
{"formula": "PbMg3Cl8", "space_group": "R-3m", "property": "effective masses", "method": {"name": "r²SCAN+rVV10 without spin–orbit coupling or phonons, as the bare bands' conductivity masses, averaged over each edge's carriers at 300 K", "program": "The DFT code and BoltzTraP2 26.3.1", "known_error": "Without spin–orbit coupling, masses in compounds of Tl, Pb, Bi, Po or At can be far off, and in our tests on two lead chalcogenides were about four times the measured ones or more."}, "notes": ["A carrier's mass is the harmonic mean over directions.", "The distance to the next band is the least at one k-point, among the states within 0.1 eV of the edge.", "Spin–orbit coupling on its heavy atoms can change the masses markedly.", "Coordinates of k are in the reciprocal axes of the conventional cell.", "The remaining notes are on the crystal's structure and ground state.", "Without spin–orbit coupling, the gap in r²SCAN+rVV10 of a halide of Tl or Pb is typically about 10% too narrow.", "With spin–orbit coupling a gap in r²SCAN+rVV10 is usually too narrow, so it needn't be nearer the real one than the gap without."], "values": {"electron_mass_mₑ": 0.85, "electron_masses_by_direction_mₑ": {"in the ab plane": 0.59, "along c": 9.9}, "electron_density_of_states_mass_mₑ": 1.5, "effective_density_of_conduction_states_at_300_K_per_cm3": 4.8e+19, "conduction_bottom_at": "Γ", "distance_to_the_next_conduction_band_eV": 0.54, "hole_mass_mₑ": 1.7, "hole_masses_by_direction_mₑ": {"in the ab plane": 1.2, "along c": 7.6}, "hole_density_of_states_mass_mₑ": 7.4, "effective_density_of_valence_states_at_300_K_per_cm3": 5.1e+20, "valence_top_at": "near k = (0.38, 0.37, 0)", "distance_to_the_next_valence_band_eV": 1.04}, "structure": {"cell": {"a": 7.672, "c": 17.321}, "sites": [["Pb", "3a", 0, 0, 0], ["Mg", "9e", 0.5, 0, 0], ["Cl", "6c", 0, 0, 0.2538], ["Cl", "18h", 0.1485, 0.8515, 0.587]], "relaxed_in": "r²SCAN+rVV10", "starting_structure": "a calculated one from the Alexandria database"}, "ground_state": {"method": "r²SCAN+rVV10", "program": "dft", "energy_above_hull_meV_per_atom": 71, "magnetic_order": "none"}, "notes_on_the_results": {"notes": ["The remaining notes are on the crystal's structure and ground state.", "The crystal's relaxation began in space group C2/m with 12 atoms in the primitive cell, and ended within 0.03 Å of the higher symmetry of space group R-3m."]}, "run_times": {"this_property": ["r²SCAN+rVV10 single point with band energies, 5 runs (12 atoms, 36 k-points): from 7 s (bands at 57 k-points) to 21 s (bands at 320 k-points) on 16 vCPUs (Intel Xeon), summing to 71 s.", "r²SCAN+rVV10 single point with band energies (12 atoms, 36 k-points, bands at 2 k-points): 9 s on 4 vCPUs (Intel Xeon).", "BoltzTraP2, band interpolation and Boltzmann transport (12 atoms, 2 bands, 577 irreducible k-points): 4 s on 4 vCPUs (Intel Xeon).", "Together these used 20 vCPU-minutes."]}}